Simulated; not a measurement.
{"property": "binding of a point defect to a dislocation", "host": "BP", "host_structure": "zinc-blende", "dislocation": "30° Shockley partial", "burgers_vector": "1/6⟨112⟩, 1.85 Å long", "line": "⟨110⟩", "glide_plane": "{111}", "core": "P core", "form": "glide set, with its core atoms paired along the line", "defect": "Ni in place of B", "series": ["Substitutes for B, and its vacancy, at the 30° Shockley partial (P core) in BP, by defect", "Ni in place of B at the dislocations of BP, by dislocation"], "definition": "The defect's energy in the perfect crystal less that at its best place found at the core, each over the same cell without it, so that a positive value means attraction. The defect is defined by the atoms added and removed, and may take any shape. The main value has the Fermi level at the middle of each method's own gap, and on each side the charge that HSE06 makes stable there, among those found. The cores' own bands keep their filling.", "cell": "A periodic cell of 576 atoms, 12.8 Å long along the line, has two straight dislocations of opposite sign, joined by a ribbon of intrinsic stacking fault. Each lies 15 Å from the nearest other, and the cell was strained to cancel its mean stress, except along the line. The two cores are chemically unlike, and can carry opposite charges, which shifts each one's electrostatic potential. One dislocation takes the defect.", "method": "Plane-wave PAW DFT in our DFT code, at 0 K, with no vibrations or spin–orbit coupling. Every run has a cutoff of 330 eV (the middle of its fade, and below the program's default for many elements) and Gaussian smearing of 0.01 eV. r²SCAN relaxed the structures, at its own lattice. The values in HSE06 and a dielectric-dependent r²SCAN hybrid (11.4% exact exchange, which is 1/ε∞ in r²SCAN) are single points on those. Each supercell's energy follows our DFT code's search for lower electronic states, magnetic ones included. The reference is a perfect supercell of 576 atoms with the same length along the line. Forces are under 0.02 eV/Å, at the k-point (¼, ¼, ¼). Charged cells have Kumagai and Oba's correction, with r²SCAN's static permittivity (a mean of 8.8), and the two cells are aligned by the potential at the atoms farthest from the cores. A charge counts only where our own test finds its carriers bound to the defect, and not spread through the cell or along a core. A carrier that only a hybrid's own relaxation would trap is missed.", "search": "At the core the learned potential PET-OMat made 68 relaxations, from unlike sites and from random leaps. At each charge of the main search another learned potential relaxed 48 starts. DFT relaxed 14 structures: the lowest of those and some sites picked for their strain or bonding, and at other charges its own lowest and some with a bond opened. The perfect crystal was searched likewise, with 7 in DFT.", "known_errors": "This kind of calculation missed its small check against measurements. In Si, r²SCAN binds neutral O 44% and neutral B 90% more strongly than measured, and neutral Au 53% more weakly, though measurements average over sites. A weaker check of sites, mostly against images of nitride alloys, passed with 9 of 10: in eight cases in GaN, AlN and diamond (four from one experiment) r²SCAN puts the solute on the observed side of the core, as its size alone would, and in GaN it picks the dislocation that gathers more Al, but not the one that gathers more Mg. Binding energies in other hosts, and the charge levels, are unchecked. In 15 repeats, a cell with 1.8 times the atoms changed r²SCAN's binding by 0.025 eV (3%) on average, and by up to 0.08 eV (20%) for a charged dopant in GaAs. In 5, a longer line changed it by 0.016 eV (1%) on average. In 29 random cases, two searches from different seeds, one twice as wide and neither with exchanges of atoms, gave main values within 0.05 eV in 25. For a vacancy and an interstitial in SiC they differed by 0.6 and 0.7 eV (19 and 66%). In 6 cases the energy at some charge differed by over 0.1 eV, so the other charges and the levels are less sure. On 67 bindings in 14 semiconductors, r²SCAN in VASP differed by 0.024 eV (2%) on average, and at most by 0.18 eV (43%), for Cu in InP. That leaves out five in which VASP ended in another spin state, and those in which it gave no value. In 58 tests of r²SCAN, PBEsol and RPBE on small cells, these settings gave forces within 0.5% of those at 600 eV with the default cores.", "doubts": ["A charged defect's binding here includes the electrostatic potential of a charged line, which depends on the distance to the other core, and in a real crystal on its screening."], "charge": {"at_the_core": -1, "in_the_perfect_crystal": -1}, "binding_energy_eV": {"r²SCAN": 2.23, "HSE06": 2.24, "dielectric-dependent r²SCAN hybrid": 2.2}, "agreement": "All find attraction. They span 0.04 eV, or 2% of their mean size.", "by_charge": {"+2": {"r²SCAN at the core": "not calculated", "r²SCAN in the perfect crystal": "4 P at 2.11–2.12 Å, 1.0 μB, and metastable, as freeing carriers to a band gains 0.19 eV"}, "+1": {"r²SCAN at the core": "leaves holes in a band", "r²SCAN in the perfect crystal": "4 P at 2.12 Å, 2.0 μB"}, "0": {"r²SCAN at the core": "4 P at 2.08–2.14 Å, 1.0 μB", "r²SCAN in the perfect crystal": "4 P at 2.12 Å, 3.0 μB", "binding_eV": {"r²SCAN": 1.46, "HSE06": 1.45}}, "−1": {"r²SCAN at the core": "4 P at 2.08–2.13 Å, 0.0 μB", "r²SCAN in the perfect crystal": "4 P at 2.09–2.12 Å, 2.0 μB", "binding_eV": {"r²SCAN": 2.23, "HSE06": 2.24}}, "−2": {"r²SCAN at the core": "4 P at 2.06–2.13 Å, 1.0 μB, but not stable while the clean core is neutral, so the core itself may hold these carriers", "r²SCAN in the perfect crystal": "4 P at 2.08–2.11 Å, 1.0 μB, and metastable, as freeing carriers to a band gains 0.16 eV"}}, "charge_levels": {"about": "Transitions between the charges that count, in eV above the perfect crystal's valence edge, so with no shallow, hydrogen-like ones. HSE06 has only the charges that r²SCAN makes stable, or nearly so, in or near its gap, at the core or in the crystal. The core's are given only within the window in which the clean core stays neutral, as judged by the clean array's bands and by opening a bond to trap two carriers.", "r²SCAN": {"crystal's_gap": 1.42, "in_the_perfect_crystal": {"+1/0": 0.05, "0/−1": 0.79}, "window": [0.15, 1.15], "at_the_core": "none found", "binding_eV_with_the_Fermi_level_at_the_window's_ends": [1.59, 2.23]}, "HSE06": {"crystal's_gap": 1.96, "in_the_perfect_crystal": {"+1/0": 0.06, "0/−1": 0.94}, "window": [0.16, 1.68], "at_the_core": "none found", "binding_eV_with_the_Fermi_level_at_the_window's_ends": [1.46, 2.24]}}, "by_place": {"about": "r²SCAN's binding at each unlike place that it relaxed, with the charge 0 there and in the perfect crystal. It leaves out 2 where the defect didn't hold that charge or the other dislocation changed, which may be lower.", "columns": ["x from the core's middle (Å)", "y", "the clean site's volume (% over the crystal's)", "nearest atoms", "binding (eV)"], "rows": [[1.5, -0.1, 7.2, "4 P at 2.08–2.14 Å, with 1 μB, for 3 in the crystal", 1.46], [0.3, 2.4, 5.9, "4 P at 2.11–2.19 Å, with 1 μB, for 3 in the crystal", 1.39], [-6.5, -7.9, 0.0, "4 P at 2.12 Å", 0.0, "between the dislocations"], [0.8, -5.6, -3.3, "4 P at 2.07–2.11 Å, with 1 μB, for 3 in the crystal", -0.08]]}, "structures_in_r²SCAN": {"about": "Of the main states. Atoms are given in Å from the guest, with z along the line, and at the core y normal to {111}. The crystal's nearest neighbours are 1.96 Å apart. A Löwdin charge depends on its basis, and suits only a comparison of the two places.", "clean_core": {"period_ang": 6.42, "in_6.42_ang_of_line": {"rings_of_3_4_5_or_7_atoms": {"5": 3}, "atoms_without_their_four_usual_neighbours": {"P bonded to 3 B and 1 P": 2}}, "shortest_and_longest_bonds_ang": {"B–P": [1.9, 2.08], "P–P": [2.35, 2.35]}, "least_and_greatest_bond_angle_deg": [92, 123]}, "at_the_core": {"ang_from_the_core's_middle": 1.7, "side": "level with its middle", "clean_site's_Voronoi_volume_percent_over_the_crystal's": 7.5, "clean_site's_neighbours": {"P": 4}, "electron's_potential_energy_at_the_clean_site_over_the_far_atoms'_eV": -0.69, "nearest_atoms": "4 P at 2.08–2.13 Å", "ang_off_its_site": 0.09, "host_atoms_that_moved_over_0.3_bonds": 0, "Lowdin_charge_e": 0.55, "moment_added_to_the_cell_muB": 0.0, "charge_correction_eV": 0.1, "atoms": ["Ni 0.00 0.00 0.00", "P 1.71 -0.85 -0.82", "P 0.32 1.98 0.57", "P -1.07 -0.69 1.69", "P -1.06 -0.88 -1.62", "B -0.70 2.50 -1.14", "B -0.09 -0.12 -3.14", "B -2.82 -0.09 -1.46", "B 1.64 -2.76 -0.33", "B -1.10 -2.69 1.52", "B -0.14 -0.04 3.32", "P 0.19 1.84 -2.77", "B -2.85 -0.05 1.79", "P -0.21 -3.39 -0.14", "B -0.72 2.63 2.06", "B 2.19 2.57 0.74", "P -2.61 1.89 -1.26", "B 3.42 -0.07 -0.58", "B -1.13 -2.81 -1.74"]}, "in_the_perfect_crystal": {"nearest_atoms": "4 P at 2.09–2.12 Å", "ang_off_its_site": 0.13, "host_atoms_that_moved_over_0.3_bonds": 0, "Lowdin_charge_e": 0.67, "moment_added_to_the_cell_muB": 2.0, "guest's_Hirshfeld_moment_muB": 0.9, "charge_correction_eV": 0.1, "atoms": ["Ni 0.00 0.00 0.00", "P 0.95 -0.87 1.65", "P -0.08 2.09 -0.14", "P 0.91 -0.77 -1.75", "P -1.97 -0.77 -0.09", "B -0.04 -0.10 3.15", "B 1.81 2.58 -0.10", "B -0.99 2.59 1.51", "B 2.75 -0.10 1.54", "B -2.85 -0.09 1.52", "B 2.74 -0.09 -1.70", "B -0.04 -0.08 -3.30", "B -1.00 2.63 -1.74", "B -2.85 -0.08 -1.69", "B 0.91 -2.78 1.57", "B -1.92 -2.72 -0.08", "B 0.89 -2.72 -1.70"]}}, "run_times": ["r²SCAN relaxation of the host alone in the dipole's cell, with a search for lower electronic states, in our DFT code (576 atoms): 23 s on one H100.", "a search of a defect's sites and shapes, with the learned potential PET-OMat, 2 runs (576 atoms): 209 to 493 s each on 16 vCPUs (AMD EPYC 9755).", "r²SCAN relaxation of the defect in the dipole's cell, with a search for lower electronic states, in our DFT code, 14 runs (576 atoms): 25 to 48 s each on one H100.", "relaxations with a learned potential, and not DFT, 9 runs (576 atoms): 5 to 15 s each on one shared H100.", "HSE06 single point of the defect in the dipole's cell, with a search for lower electronic states, in our DFT code, 3 runs (576 atoms): 47 to 71 s each on one H100.", "HSE06 single point of the host alone in the dipole's cell, with a search for lower electronic states, in our DFT code (576 atoms): 33 s on one H100.", "r²SCAN relaxation of carriers that the clean core traps, in the dipole's cell, with a search for lower electronic states, in our DFT code, 2 runs (576 atoms): 20 to 26 s each on one H100.", "HSE06 single point of carriers that the clean core traps, in the dipole's cell, with a search for lower electronic states, in our DFT code (576 atoms): 36 s on one H100.", "dielectric-dependent r²SCAN hybrid single point of the defect in the dipole's cell, with a search for lower electronic states, in our DFT code (576 atoms): 52 s on one H100.", "dielectric-dependent r²SCAN hybrid single point of the host alone in the dipole's cell, with a search for lower electronic states, in our DFT code (576 atoms): 44 s on one H100.", "r²SCAN relaxation of the host alone in the perfect supercell, with a search for lower electronic states, in our DFT code (576 atoms): 20 s on one H100.", "r²SCAN relaxation of the defect in the perfect supercell, with a search for lower electronic states, in our DFT code, 7 runs (576 atoms): 33 to 41 s each on one H100.", "HSE06 single point of the defect in the perfect supercell, with a search for lower electronic states, in our DFT code, 5 runs (576 atoms): 41 to 83 s each on one H100.", "HSE06 single point of the host alone in the perfect supercell, with a search for lower electronic states, in our DFT code (576 atoms): 32 s on one H100.", "dielectric-dependent r²SCAN hybrid single point of the defect in the perfect supercell, with a search for lower electronic states, in our DFT code (576 atoms): 84 s on one H100.", "dielectric-dependent r²SCAN hybrid single point of the host alone in the perfect supercell, with a search for lower electronic states, in our DFT code (576 atoms): 41 s on one H100."]}